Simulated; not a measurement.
{"conductor": "NbAs (TaAs type)", "space_group": "I4_1md (109)", "shape": "a free-standing (001) film whose faces are the two unlike sides of one cut, with the upper ending in Nb", "atoms_in_the_bare_cut's_repeat": "Nb2As2", "cover_on_the_upper_face": "H", "nominal_thickness_nm_at_r²SCAN's_lattice": 0.59, "series": ["The (001) films of NbAs (TaAs type) whose faces are the two unlike sides of one cut, with the upper ending in Nb, with H on the upper face", "Covers on the 0.59 nm (001) film of NbAs (TaAs type) whose faces are the two unlike sides of one cut, with the upper ending in Nb"], "about": "The ballistic conductance counts the channels that are open along the current, with the atoms at rest. It's the most that this perfect periodic structure could pass, with ideal contacts, and isn't a resistivity: a real line conducts far less once it's longer than a mean free path, and roughness can scatter its surface's states most.", "method": "Plane-wave PAW DFT in VASP, in r²SCAN, PBEsol, RPBE and PBEsol+SOC, at 450 eV, with the datasets H, As and Nb_pv, about 13 Å of vacuum and no dipole correction. The structure is r²SCAN's, and in PBEsol and RPBE it's scaled evenly to that method's own bulk volume, without being relaxed again. PBEsol+SOC adds spin–orbit coupling to PBEsol's converged potential, without further self-consistency. The self-consistent run, which gives the work function, has a Gaussian smearing of 0.06 eV, and k-points that span 60 Å or more. In its fixed potential we took the bands and their slopes at 850 k-points in r²SCAN, on a mesh that is 2 times as fine near the Fermi level. Our own script then continued each level linearly across its cell of that mesh, found the chemical potential at 300 K, and averaged the number of open channels over the electrons' energies. The bulk's values are calculated likewise, along the same direction, with our tests' finer mesh and shorter step, which may still leave them a few per cent too high. The nominal thickness is that of a layer that holds the conductor's atoms at the bulk's mean volume for an atom. The adsorption energy is over the bare film and half of a molecule of H2, at 0 K and with no zero-point energy, so a negative one binds. 1 fΩ m² is 10⁻¹⁵ Ω m², and one quantum is 77.5 µS.", "structure_found_by": "It's a flat cut through the crystal. It keeps r²SCAN's bulk lattice along its plane, in the shortest repeat. PBEsol relaxed all its atoms, both as cut and from a shaken start with no symmetry. The shaken one ended no lower, to within 4 meV, so r²SCAN then relaxed the other. Longer repeats and other packings weren't searched, so it needn't be the lowest form, and a real film might reconstruct or break up. One H atom in each repeat was then set on the upper face at 6 places in turn, and the whole film was shaken and relaxed in PBEsol. Those ended up to 0.09 eV apart, and r²SCAN relaxed the lowest, in any symmetry that it nearly had and that cost it no energy. It did the same for the next that was over 0.02 eV higher, and this is the lower of the two. Other coverages, other orders and starts beneath the face weren't tried. The cover has one atom in each repeat of the bare film, or 8.3 per nm². It's perfectly ordered, so it changes the bands but scatters nothing. Its atoms lie 3.5 Å apart, in rows that are 3.5 Å apart and run at 0° to [010] and 90° to [100]. r²SCAN's relaxation has 0.1 eV of smearing, and k-points that span 40 Å or more. With those it also tried a start with parallel moments and one with mixed signs. The cell is 0.033 eV lower with moments, so it was relaxed again with them, and the other methods start from those. Each method's final run also started from larger moments, whose state is taken, with no further relaxation, if it's over 3 meV lower. Another magnetic order may be lower still. The bare film, with which it's compared, is magnetic.", "tests": "Our sums gave free electrons' exact conductance within 1% in one, two and three dimensions, but they can miscount at a node or a small gap, usually upwards, unless the mesh there is very fine. Several metals' bulk conductances are within about 1% of those that a second code, our DFT code, gave by another method, and CoSi's and CuAl2's within 3%. A finer mesh moved most tested bulks' by at most about 1%. In seven films, of Cu, Ru, Mo, NiAl, MoP, CoSi and NbAs, a cutoff of 600 eV, 5 Å more vacuum, denser k-points or a finer mesh for the bands moved r²SCAN's conductance by at most 1.1%, its excess energy by 0.4% and its work function by 0.03 eV (0.7%). ", "lab_check": "The conductance hasn't been checked against measurements. The work functions missed our check, on 24 clean faces of ten elements, in films of 1.5 nm or more, against Derry, Kern and Worth's recommended values (as arXiv:1902.07811 quotes them). On average r²SCAN's were 0.28 eV (5.9%) off, PBEsol's 0.20 eV (4.2%) and RPBE's 0.41 eV (8.7%), mostly too low, where our mark was 5%. Their changes between faces were 38 to 43% off, against a mark of 35%, though about 89% had the right sign.", "doubts": ["Some of these results are doubtful; see the notes after them."], "results": {"r²SCAN": {"ballistic_conductance_along": {"[010]": {"in_quanta_of_2e2_over_h_per_nm_of_width": 2.0, "per_area_of_the_cross_section_per_fOhm_m2": 0.263, "the_bulk's_per_fOhm_m2": 0.0468, "over_the_bulk's": 5.61, "over_the_bare_film's": 0.732, "quanta_with_the_chemical_potential_shifted_by_eV": {"-0.2": 3.42, "-0.1": 3.01, "+0.1": 1.6, "+0.2": 2.09}, "percent_in_the_up_spin": 41, "conductivity_over_the_bulk's_if_all_states_had_one_lifetime": 3.81}, "[100]": {"in_quanta_of_2e2_over_h_per_nm_of_width": 2.31, "per_area_of_the_cross_section_per_fOhm_m2": 0.304, "the_bulk's_per_fOhm_m2": 0.0468, "over_the_bulk's": 6.49, "over_the_bare_film's": 1.0, "quanta_with_the_chemical_potential_shifted_by_eV": {"-0.2": 3.79, "-0.1": 3.31, "+0.1": 1.95, "+0.2": 2.42}, "percent_in_the_up_spin": 50, "conductivity_over_the_bulk's_if_all_states_had_one_lifetime": 4.85}}, "density_of_states_at_the_chemical_potential_per_eV_and_atom_of_the_conductor": 0.376, "the_bulk's_density_of_states": 0.0445, "mean_of_the_two_faces'_work_functions_eV": 5.22, "adsorption_energy_eV_per_atom": -0.71, "moments_in_the_atoms'_spheres_muB": {"least": -0.02, "most": 0.54, "sum": 0.59}}, "PBEsol": {"lengths_scaled_by": 0.9915, "ballistic_conductance_along": {"[010]": {"in_quanta_of_2e2_over_h_per_nm_of_width": 2.98, "per_area_of_the_cross_section_per_fOhm_m2": 0.395, "the_bulk's_per_fOhm_m2": 0.0501, "over_the_bulk's": 7.88, "over_the_bare_film's": 0.63, "quanta_with_the_chemical_potential_shifted_by_eV": {"-0.2": 3.31, "-0.1": 2.77, "+0.1": 3.3, "+0.2": 1.97}, "conductivity_over_the_bulk's_if_all_states_had_one_lifetime": 3.4}, "[100]": {"in_quanta_of_2e2_over_h_per_nm_of_width": 4.91, "per_area_of_the_cross_section_per_fOhm_m2": 0.651, "the_bulk's_per_fOhm_m2": 0.0501, "over_the_bulk's": 13.0, "over_the_bare_film's": 1.23, "quanta_with_the_chemical_potential_shifted_by_eV": {"-0.2": 4.17, "-0.1": 5.13, "+0.1": 4.19, "+0.2": 2.67}, "conductivity_over_the_bulk's_if_all_states_had_one_lifetime": 7.84}}, "density_of_states_at_the_chemical_potential_per_eV_and_atom_of_the_conductor": 0.898, "the_bulk's_density_of_states": 0.0483, "mean_of_the_two_faces'_work_functions_eV": 5.13, "adsorption_energy_eV_per_atom": -0.91, "moments_in_the_atoms'_spheres_muB": "none"}, "RPBE": {"lengths_scaled_by": 1.0074, "ballistic_conductance_along": {"[010]": {"in_quanta_of_2e2_over_h_per_nm_of_width": 2.68, "per_area_of_the_cross_section_per_fOhm_m2": 0.35, "the_bulk's_per_fOhm_m2": 0.0495, "over_the_bulk's": 7.07, "over_the_bare_film's": 0.752, "quanta_with_the_chemical_potential_shifted_by_eV": {"-0.2": 3.25, "-0.1": 3.05, "+0.1": 2.15, "+0.2": 2.32}, "percent_in_the_up_spin": 50, "conductivity_over_the_bulk's_if_all_states_had_one_lifetime": 4.01}, "[100]": {"in_quanta_of_2e2_over_h_per_nm_of_width": 3.49, "per_area_of_the_cross_section_per_fOhm_m2": 0.455, "the_bulk's_per_fOhm_m2": 0.0495, "over_the_bulk's": 9.2, "over_the_bare_film's": 1.26, "quanta_with_the_chemical_potential_shifted_by_eV": {"-0.2": 4.17, "-0.1": 3.75, "+0.1": 3.25, "+0.2": 3.16}, "percent_in_the_up_spin": 52, "conductivity_over_the_bulk's_if_all_states_had_one_lifetime": 6.14}}, "density_of_states_at_the_chemical_potential_per_eV_and_atom_of_the_conductor": 0.645, "the_bulk's_density_of_states": 0.0529, "mean_of_the_two_faces'_work_functions_eV": 4.96, "adsorption_energy_eV_per_atom": -0.59, "moments_in_the_atoms'_spheres_muB": {"least": -0.01, "most": 0.39, "sum": 0.42}}, "PBEsol+SOC": {"lengths_scaled_by": 0.9915, "ballistic_conductance_along": {"[010]": {"in_quanta_of_2e2_over_h_per_nm_of_width": 3.11, "per_area_of_the_cross_section_per_fOhm_m2": 0.413, "the_bulk's_per_fOhm_m2": 0.0419, "over_the_bulk's": 9.84, "quanta_with_the_chemical_potential_shifted_by_eV": {"-0.2": 3.29, "-0.1": 2.97, "+0.1": 3.29, "+0.2": 2.03}, "conductivity_over_the_bulk's_if_all_states_had_one_lifetime": 5.07}, "[100]": {"in_quanta_of_2e2_over_h_per_nm_of_width": 4.88, "per_area_of_the_cross_section_per_fOhm_m2": 0.647, "the_bulk's_per_fOhm_m2": 0.0419, "over_the_bulk's": 15.4, "quanta_with_the_chemical_potential_shifted_by_eV": {"-0.2": 4.2, "-0.1": 5.14, "+0.1": 4.16, "+0.2": 2.75}, "conductivity_over_the_bulk's_if_all_states_had_one_lifetime": 10.3}}, "density_of_states_at_the_chemical_potential_per_eV_and_atom_of_the_conductor": 0.908, "the_bulk's_density_of_states": 0.0473}}, "agreement_on_the_conductance_per_area": {"[010]": {"range_across_methods_as_percent_of_their_mean": 42, "it_is": "above the bulk's in every method"}, "[100]": {"range_across_methods_as_percent_of_their_mean": 67, "it_is": "above the bulk's in every method"}}, "inside_the_film": {"about": "In r²SCAN. The shares of the conductance along [010] weigh each state by its projections on the atoms' spheres, which favour d orbitals.", "layers": 4, "spacings_of_the_top_layers_in_the_bulk_and_here_A": [[0.968, 0.95], [1.978, 1.971], [0.968, 1.022]], "the_cover": {"atoms_per_nm2": 8.3, "height_over_the_conductor's_highest_atom_A": 1.14, "bonds_within_1.25_times_its_shortest_A": {"Nb": [2.08, 2.08]}, "percent_of_the_conductance": 0.3}, "percent_of_the_conductance_by_layer_from_the_top": [["Nb", 51.5], ["As", 5.5], ["Nb", 27.8], ["As", 14.8]]}, "structure_in_r²SCAN": {"repeat_A": [[3.4692, 0.0, 0.0], [0.0, 3.4692, 0.0]], "currents'_directions": {"[010]": [1.0, 0.0, 0.0], "[100]": [0.0, -1.0, 0.0]}, "atoms_A": [["As", 2.099, 0.009, 7.519], ["Nb", 0.364, 1.744, 8.541], ["As", 2.099, 1.744, 10.512], ["Nb", 0.364, 0.009, 11.463], ["H", -1.371, 0.009, 12.603]], "their_moments_muB": [0.04, 0.03, -0.02, 0.53, -0.01]}, "notes_on_the_results": {"doubts": ["It has moments in r²SCAN, unlike the bulk in these runs. r²SCAN tends to overestimate a metal's moments, so they may be too large or spurious.", "The methods differ by over half on the largest moment, which is part of their spread.", "In r²SCAN the conductance changes by over half within 0.1 eV of the chemical potential, so a small error in the levels would move it much."]}, "run_times": ["r²SCAN relaxation of a bulk crystal, in VASP, 2 runs (4 atoms): 49 to 277 s each on 16 vCPUs (AMD EPYC).", "r²SCAN bands of a bulk crystal, in VASP (4 atoms): 8,225 s on 32 vCPUs (AMD EPYC).", "PBEsol relaxation of a bulk crystal, in VASP, 2 runs (4 atoms): 22 to 97 s each on 16 vCPUs (AMD EPYC, Intel Xeon).", "PBEsol bands of a bulk crystal, in VASP (4 atoms): 2,937 s on 32 vCPUs (AMD EPYC).", "RPBE relaxation of a bulk crystal, in VASP, 2 runs (4 atoms): 27 to 112 s each on 16 vCPUs (AMD EPYC, Intel Xeon).", "RPBE bands of a bulk crystal, in VASP (4 atoms): 5,113 s on 32 vCPUs (AMD EPYC).", "PBEsol bands with spin–orbit coupling of a bulk crystal, in VASP (4 atoms): 16,429 s on 32 vCPUs (AMD EPYC).", "PBEsol relaxation of a film, in VASP, 10 runs (4 to 5 atoms): 26 to 635 s each on 16 vCPUs (AMD EPYC, Intel Xeon).", "r²SCAN relaxation of a film, in VASP, 6 runs (4 to 5 atoms): 231 to 971 s each on 16 vCPUs (AMD EPYC, Intel Xeon).", "r²SCAN single point of a film, in VASP, 9 runs (4 to 5 atoms): 161 to 384 s each on 16 vCPUs (AMD EPYC, Intel Xeon).", "r²SCAN bands of a film, in VASP, 2 runs (4 to 5 atoms): 2,705 to 3,146 s each on 16 vCPUs (AMD EPYC).", "r²SCAN single point of a bulk crystal, in VASP (4 atoms): 92 s on 16 vCPUs (AMD EPYC).", "PBEsol bands of a film, in VASP, 2 runs (4 to 5 atoms): 439 to 1,151 s each on 16 vCPUs (AMD EPYC, Intel Xeon).", "PBEsol single point of a film, in VASP, 3 runs (4 to 5 atoms): 115 to 180 s each on 16 vCPUs (AMD EPYC).", "PBEsol single point of a bulk crystal, in VASP (4 atoms): 50 s on 16 vCPUs (AMD EPYC).", "RPBE bands of a film, in VASP, 2 runs (4 to 5 atoms): 449 to 1,226 s each on 16 vCPUs (AMD EPYC).", "RPBE single point of a film, in VASP, 3 runs (4 to 5 atoms): 107 to 158 s each on 16 vCPUs (AMD EPYC).", "RPBE single point of a bulk crystal, in VASP (4 atoms): 41 s on 16 vCPUs (AMD EPYC).", "r²SCAN relaxation of a molecule, in VASP, 2 runs (2 atoms): 26 to 31 s each on 16 vCPUs (AMD EPYC).", "r²SCAN single point of a molecule, in VASP (2 atoms): 12 s on 16 vCPUs (AMD EPYC).", "PBEsol relaxation of a molecule, in VASP, 2 runs (2 atoms): 6 to 11 s each on 16 vCPUs (AMD EPYC, Intel Xeon).", "PBEsol single point of a molecule, in VASP (2 atoms): 7 s on 16 vCPUs (AMD EPYC).", "RPBE relaxation of a molecule, in VASP, 2 runs (2 atoms): 6 to 25 s each on 16 vCPUs (AMD EPYC).", "RPBE single point of a molecule, in VASP (2 atoms): 8 s on 16 vCPUs (AMD EPYC).", "PBEsol bands with spin–orbit coupling of a film, in VASP (5 atoms): 961 s on 16 vCPUs (Intel Xeon)."]}